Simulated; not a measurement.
{"material": "amorphous Al₂Sr₂O₅ on 4H-SiC", "family": "amorphous insulators on GaN and silicon carbide", "design": {"channel": "4H-SiC", "host": "Sr", "guest": "Al", "share": 0.5, "nitrogen": 0}, "what": "one periodic stack of amorphous Al₂Sr₂O₅ and 4H-SiC(0001), with two interfaces", "formula": "Al24Sr24C120H24O72Si120", "method": "Quenched from the melt with the learned potential PET-MAD, and partly relaxed in r²SCAN with the channel's inner planes held. The barriers use this stack's line-up, HSE06 edges for the channel, and dielectric-dependent PBE0 edges for the vibrating glass. The channel is two mirrored halves, whose backs are capped with hydrogen and face each other across a gap.", "check_against_measurements": {"summary": "Barriers for holes were compared with 18 photoemission values from three groups, mostly of simple oxides on GaN. A change of insulator within one group's values was 0.63 eV off, against 1.03 eV for predicting no change, but among the metal oxides alone it was hardly better than predicting no change. Barriers for electrons failed the same check (1.6 eV off, no better than no change), and oxynitrides, the interface's own dipole and the other properties are unchecked.", "properties": {"barrier for holes": {"bar": "missed, with an error in a change of 0.63 eV, where 0.5 was allowed and predicting no change gives 1.03", "least_change_taken_as_resolved": "0.65 eV"}}, "failed": {"barrier for electrons": "an error in a change of 1.63 eV, against a bar of 0.50 and 1.60 for predicting no change"}}, "known_limit": "Against 12 measured cases on GaN and SiC, ten of this method's conduction edges were within about 0.8 eV, as often high as low. MgO's was about 3 eV too low, and that of an oxide of Al and Ti 1.5 eV too high. So a change in the barrier for electrons between insulators was no better than predicting none.", "caveats": ["By our own rule, a cell is partly crystallised if its cations' strongest Bragg peak is over half a perfect crystal's. Glassy ones have 0.15 to 0.4 of it, and some lie between.", "The hybrid's gaps of these glasses can miss those of real films by about 2 eV either way. Silica's is 9.9 eV against a measured 8.9 (Afanas'ev and Stesmans, 2000), and MgO's barriers on GaN are 2.3 eV for holes and 0.1 for electrons, against a measured 1.2 and 2.8 (Supardan and colleagues, 2019)."], "against_photoemission": "This very pair wasn't compared. In the check's Al₂O₃ on 4H-SiC, the insulator's conduction edge over the channel's valence edge is 0.82 eV below one group's measured value, and the barrier for holes is 0.71 eV above one group's measured value. In the check's Al₂Hf₂O₇ on 4H-SiC, the insulator's conduction edge over the channel's valence edge is 0.24 eV below one group's measured value, and the barrier for holes is 1.01 eV above one group's measured value. This design may miss by another amount.", "quench_ps": 14.1, "partly_crystallised": false, "strongest_bragg_peak_of_the_cations": 0.216, "barriers_ev": {"electrons": 0.753, "holes": 2.251}, "r2scan_gap_at_one_k_point_ev": 2.809, "largest_force_left_ev_angstrom": 0.048, "structure_from_learned_potential": {"lattice_angstrom": [[9.228, 5.328, 0.0], [-9.228, 5.328, 0.0], [0.0, 0.0, 48.532]], "sites_fractional": [["Si", 0.9989, 0.5004, 0.5661], ["Si", 0.1693, 0.8367, 0.5642], ["Si", 0.9998, 0.0028, 0.5642], ["Si", 0.1706, 0.3314, 0.5677], ["Si", 0.3345, 0.6698, 0.5662], ["Si", 0.336, 0.1691, 0.5633], ["Si", 0.5083, 0.5081, 0.5644], ["Si", 0.6681, 0.8328, 0.5657], ["Si", 0.5014, 0.0016, 0.564], ["Si", 0.6639, 0.3359, 0.5624], ["Si", 0.8385, 0.6712, 0.563], ["Si", 0.8319, 0.1688, 0.5648], ["C", 0.1657, 0.6662, 0.5526], ["C", 0.3357, 0.002, 0.5512], ["C", 0.1681, 0.1684, 0.5517], ["C", 0.3355, 0.5019, 0.554], ["C", 0.502, 0.8341, 0.5522], ["C", 0.5007, 0.3383, 0.5509], ["C", 0.6711, 0.6712, 0.5509], ["C", 0.8314, 0.0018, 0.5523], ["C", 0.6664, 0.1693, 0.5513], ["C", 0.8346, 0.5009, 0.5514], ["C", 0.0041, 0.8377, 0.5513], ["C", 0.0036, 0.3348, 0.5536], ["Si", 0.1662, 0.6661, 0.5132], ["Si", 0.3334, 0.0, 0.5125], ["Si", 0.1666, 0.1672, 0.5129], ["Si", 0.3333, 0.5002, 0.5137], ["Si", 0.5004, 0.8331, 0.5131], ["Si", 0.5001, 0.3345, 0.5122], ["Si", 0.6671, 0.6676, 0.5124], ["Si", 0.8325, 0.0002, 0.513], ["Si", 0.6665, 0.1667, 0.5124], ["Si", 0.8339, 0.5001, 0.5125], ["Si", 0.001, 0.8344, 0.5125], ["Si", 0.0013, 0.3337, 0.5136], ["C", 0.1667, 0.5, 0.4999], ["C", 0.3333, 0.8333, 0.4999], ["C", 0.1667, 1.0, 0.4999], ["C", 0.3333, 0.3333, 0.4999], ["C", 0.5, 0.6667, 0.4999], ["C", 0.5, 0.1667, 0.4999], ["C", 0.6667, 0.5, 0.4999], ["C", 0.8333, 0.8333, 0.4999], ["C", 0.6667, 1.0, 0.4999], ["C", 0.8333, 0.3333, 0.4999], ["C", 0.0, 0.6667, 0.4999], ["C", 0.0, 0.1667, 0.4999], ["Si", 0.1667, 0.5, 0.4609], ["Si", 0.3333, 0.8333, 0.4609], ["Si", 0.1667, 1.0, 0.4609], ["Si", 0.3333, 0.3333, 0.4609], ["Si", 0.5, 0.6667, 0.4609], ["Si", 0.5, 0.1667, 0.4609], ["Si", 0.6667, 0.5, 0.4609], ["Si", 0.8333, 0.8333, 0.4609], ["Si", 0.6667, 1.0, 0.4609], ["Si", 0.8333, 0.3333, 0.4609], ["Si", 0.0, 0.6667, 0.4609], ["Si", 0.0, 0.1667, 0.4609], ["C", 0.1667, 0.6667, 0.4479], ["C", 0.3333, 0.0, 0.4479], ["C", 0.1667, 0.1667, 0.4479], ["C", 0.3333, 0.5, 0.4479], ["C", 0.5, 0.8333, 0.4479], ["C", 0.5, 0.3333, 0.4479], ["C", 0.6667, 0.6667, 0.4479], ["C", 0.8333, 0.0, 0.4479], ["C", 0.6667, 0.1667, 0.4479], ["C", 0.8333, 0.5, 0.4479], ["C", 0.0, 0.8333, 0.4479], ["C", 0.0, 0.3333, 0.4479], ["Si", 0.1667, 0.6667, 0.409], ["Si", 0.3333, 0.0, 0.409], ["Si", 0.1667, 0.1667, 0.409], ["Si", 0.3333, 0.5, 0.409], ["Si", 0.5, 0.8333, 0.409], ["Si", 0.5, 0.3333, 0.409], ["Si", 0.6667, 0.6667, 0.409], ["Si", 0.8333, 0.0, 0.409], ["Si", 0.6667, 0.1667, 0.409], ["Si", 0.8333, 0.5, 0.409], ["Si", 0.0, 0.8333, 0.409], ["Si", 0.0, 0.3333, 0.409], ["C", 1.0, 0.5, 0.3962], ["C", 0.1667, 0.8333, 0.3962], ["C", 0.0, 0.0, 0.3962], ["C", 0.1667, 0.3333, 0.3962], ["C", 0.3333, 0.6667, 0.3962], ["C", 0.3333, 0.1667, 0.3962], ["C", 0.5, 0.5, 0.3962], ["C", 0.6667, 0.8333, 0.3962], ["C", 0.5, 1.0, 0.3962], ["C", 0.6667, 0.3333, 0.3962], ["C", 0.8333, 0.6667, 0.3962], ["C", 0.8333, 0.1667, 0.3962], ["Si", 1.0, 0.5, 0.3571], ["Si", 0.1667, 0.8333, 0.3571], ["Si", 0.0, 0.0, 0.3571], ["Si", 0.1667, 0.3333, 0.3571], ["Si", 0.3333, 0.6667, 0.3571], ["Si", 0.3333, 0.1667, 0.3571], ["Si", 0.5, 0.5, 0.3571], ["Si", 0.6667, 0.8333, 0.3571], ["Si", 0.5, 1.0, 0.3571], ["Si", 0.6667, 0.3333, 0.3571], ["Si", 0.8333, 0.6667, 0.3571], ["Si", 0.8333, 0.1667, 0.3571], ["C", 0.1667, 0.6667, 0.3441], ["C", 0.3333, 0.0, 0.3441], ["C", 0.1667, 0.1667, 0.3441], ["C", 0.3333, 0.5, 0.3441], ["C", 0.5, 0.8333, 0.3441], ["C", 0.5, 0.3333, 0.3441], ["C", 0.6667, 0.6667, 0.3441], ["C", 0.8333, 0.0, 0.3441], ["C", 0.6667, 0.1667, 0.3441], ["C", 0.8333, 0.5, 0.3441], ["C", 0.0, 0.8333, 0.3441], ["C", 0.0, 0.3333, 0.3441], ["H", 0.1667, 0.6667, 0.3221], ["H", 0.3333, 0.0, 0.3221], ["H", 0.1667, 0.1667, 0.3221], ["H", 0.3333, 0.5, 0.3221], ["H", 0.5, 0.8333, 0.3221], ["H", 0.5, 0.3333, 0.3221], ["H", 0.6667, 0.6667, 0.3221], ["H", 0.8333, 0.0, 0.3221], ["H", 0.6667, 0.1667, 0.3221], ["H", 0.8333, 0.5, 0.3221], ["H", 0.0, 0.8333, 0.3221], ["H", 0.0, 0.3333, 0.3221], ["Si", 0.9996, 0.5027, 0.0011], ["Si", 0.1619, 0.8332, 0.9988], ["Si", 0.9984, 0.9994, 0.0002], ["Si", 0.1635, 0.3344, 0.9999], ["Si", 0.3335, 0.6688, 0.9999], ["Si", 0.3321, 0.1706, 0.9988], ["Si", 0.4999, 0.5023, 0.0017], ["Si", 0.6651, 0.8338, 0.9994], ["Si", 0.4987, 0.0001, 0.9986], ["Si", 0.6644, 0.3342, 0.9999], ["Si", 0.8279, 0.6636, 0.0012], ["Si", 0.8323, 0.1709, 0.9981], ["C", 0.1671, 0.6699, 0.0125], ["C", 0.3311, 0.0016, 0.011], ["C", 0.165, 0.1676, 0.0125], ["C", 0.3307, 0.5007, 0.0131], ["C", 0.4997, 0.8349, 0.013], ["C", 0.4982, 0.3334, 0.0131], ["C", 0.665, 0.6689, 0.0135], ["C", 0.832, 0.0027, 0.0115], ["C", 0.6647, 0.1665, 0.0121], ["C", 0.8311, 0.4997, 0.0137], ["C", 0.9971, 0.8324, 0.0134], ["C", 0.9984, 0.3338, 0.0129], ["Si", 0.1669, 0.6676, 0.0517], ["Si", 0.333, 0.0004, 0.0511], ["Si", 0.1665, 0.1668, 0.0517], ["Si", 0.3325, 0.5001, 0.052], ["Si", 0.5001, 0.8338, 0.0517], ["Si", 0.4996, 0.3328, 0.0519], ["Si", 0.6664, 0.6674, 0.0522], ["Si", 0.8329, 0.0008, 0.0513], ["Si", 0.6664, 0.1663, 0.0514], ["Si", 0.8328, 0.4998, 0.0522], ["Si", 0.9998, 0.8332, 0.052], ["Si", 0.9995, 0.3329, 0.0518], ["C", 0.1667, 0.5, 0.0647], ["C", 0.3333, 0.8333, 0.0647], ["C", 0.1667, 1.0, 0.0647], ["C", 0.3333, 0.3333, 0.0647], ["C", 0.5, 0.6667, 0.0647], ["C", 0.5, 0.1667, 0.0647], ["C", 0.6667, 0.5, 0.0647], ["C", 0.8333, 0.8333, 0.0647], ["C", 0.6667, 1.0, 0.0647], ["C", 0.8333, 0.3333, 0.0647], ["C", 0.0, 0.6667, 0.0647], ["C", 0.0, 0.1667, 0.0647], ["Si", 0.1667, 0.5, 0.1038], ["Si", 0.3333, 0.8333, 0.1038], ["Si", 0.1667, 1.0, 0.1038], ["Si", 0.3333, 0.3333, 0.1038], ["Si", 0.5, 0.6667, 0.1038], ["Si", 0.5, 0.1667, 0.1038], ["Si", 0.6667, 0.5, 0.1038], ["Si", 0.8333, 0.8333, 0.1038], ["Si", 0.6667, 1.0, 0.1038], ["Si", 0.8333, 0.3333, 0.1038], ["Si", 0.0, 0.6667, 0.1038], ["Si", 0.0, 0.1667, 0.1038], ["C", 0.1667, 0.6667, 0.1168], ["C", 0.3333, 0.0, 0.1168], ["C", 0.1667, 0.1667, 0.1168], ["C", 0.3333, 0.5, 0.1168], ["C", 0.5, 0.8333, 0.1168], ["C", 0.5, 0.3333, 0.1168], ["C", 0.6667, 0.6667, 0.1168], ["C", 0.8333, 0.0, 0.1168], ["C", 0.6667, 0.1667, 0.1168], ["C", 0.8333, 0.5, 0.1168], ["C", 0.0, 0.8333, 0.1168], ["C", 0.0, 0.3333, 0.1168], ["Si", 0.1667, 0.6667, 0.1557], ["Si", 0.3333, 0.0, 0.1557], ["Si", 0.1667, 0.1667, 0.1557], ["Si", 0.3333, 0.5, 0.1557], ["Si", 0.5, 0.8333, 0.1557], ["Si", 0.5, 0.3333, 0.1557], ["Si", 0.6667, 0.6667, 0.1557], ["Si", 0.8333, 0.0, 0.1557], ["Si", 0.6667, 0.1667, 0.1557], ["Si", 0.8333, 0.5, 0.1557], ["Si", 0.0, 0.8333, 0.1557], ["Si", 0.0, 0.3333, 0.1557], ["C", 1.0, 0.5, 0.1685], ["C", 0.1667, 0.8333, 0.1685], ["C", 0.0, 0.0, 0.1685], ["C", 0.1667, 0.3333, 0.1685], ["C", 0.3333, 0.6667, 0.1685], ["C", 0.3333, 0.1667, 0.1685], ["C", 0.5, 0.5, 0.1685], ["C", 0.6667, 0.8333, 0.1685], ["C", 0.5, 1.0, 0.1685], ["C", 0.6667, 0.3333, 0.1685], ["C", 0.8333, 0.6667, 0.1685], ["C", 0.8333, 0.1667, 0.1685], ["Si", 1.0, 0.5, 0.2075], ["Si", 0.1667, 0.8333, 0.2075], ["Si", 0.0, 0.0, 0.2075], ["Si", 0.1667, 0.3333, 0.2075], ["Si", 0.3333, 0.6667, 0.2075], ["Si", 0.3333, 0.1667, 0.2075], ["Si", 0.5, 0.5, 0.2075], ["Si", 0.6667, 0.8333, 0.2075], ["Si", 0.5, 1.0, 0.2075], ["Si", 0.6667, 0.3333, 0.2075], ["Si", 0.8333, 0.6667, 0.2075], ["Si", 0.8333, 0.1667, 0.2075], ["C", 0.1667, 0.6667, 0.2205], ["C", 0.3333, 0.0, 0.2205], ["C", 0.1667, 0.1667, 0.2205], ["C", 0.3333, 0.5, 0.2205], ["C", 0.5, 0.8333, 0.2205], ["C", 0.5, 0.3333, 0.2205], ["C", 0.6667, 0.6667, 0.2205], ["C", 0.8333, 0.0, 0.2205], ["C", 0.6667, 0.1667, 0.2205], ["C", 0.8333, 0.5, 0.2205], ["C", 0.0, 0.8333, 0.2205], ["C", 0.0, 0.3333, 0.2205], ["H", 0.1667, 0.6667, 0.2426], ["H", 0.3333, 0.0, 0.2426], ["H", 0.1667, 0.1667, 0.2426], ["H", 0.3333, 0.5, 0.2426], ["H", 0.5, 0.8333, 0.2426], ["H", 0.5, 0.3333, 0.2426], ["H", 0.6667, 0.6667, 0.2426], ["H", 0.8333, 0.0, 0.2426], ["H", 0.6667, 0.1667, 0.2426], ["H", 0.8333, 0.5, 0.2426], ["H", 0.0, 0.8333, 0.2426], ["H", 0.0, 0.3333, 0.2426], ["Al", 0.5991, 0.845, 0.7337], ["Sr", 0.5799, 0.2182, 0.7306], ["O", 0.453, 0.8447, 0.8593], ["O", 0.2302, 0.0834, 0.7578], ["O", 0.3353, 0.6892, 0.5995], ["O", 0.9962, 0.9837, 0.9664], ["O", 0.3804, 0.3813, 0.8612], ["O", 0.408, 0.3195, 0.6417], ["O", 0.1746, 0.3374, 0.9656], ["O", 0.4224, 0.7935, 0.7447], ["O", 0.3318, 0.1923, 0.9647], ["Al", 0.5002, 0.8332, 0.9513], ["O", 0.9937, 0.212, 0.7085], ["Sr", 0.6788, 0.5355, 0.7855], ["O", 0.3514, 0.8713, 0.6484], ["O", 0.6524, 0.8283, 0.9653], ["Sr", 0.9257, 0.6279, 0.8847], ["O", 0.8133, 0.1793, 0.5985], ["O", 0.1423, 0.075, 0.6425], ["O", 0.4952, 0.4969, 0.9682], ["O", 0.6561, 0.1438, 0.8362], ["O", 0.8231, 0.6676, 0.9674], ["Al", 0.1813, 0.3148, 0.7165], ["O", 0.2569, 0.2049, 0.7056], ["O", 0.5818, 0.6248, 0.8238], ["Sr", 0.26, 0.0129, 0.9251], ["O", 0.1728, 0.6154, 0.7977], ["Al", 0.3973, 0.8489, 0.8938], ["Sr", 0.8553, 0.9462, 0.6917], ["O", 0.6749, 0.6039, 0.8771], ["Sr", 0.3118, 0.9003, 0.7739], ["Sr", 0.0157, 0.731, 0.6351], ["Al", 0.5589, 0.4973, 0.8497], ["O", 0.8453, 0.6792, 0.5963], ["O", 0.8405, 0.8253, 0.6427], ["Sr", 0.681, 0.8322, 0.8599], ["O", 0.5868, 0.7754, 0.6996], ["O", 0.6752, 0.7736, 0.7574], ["Al", 0.483, 0.9799, 0.8344], ["Sr", 0.1946, 0.1339, 0.844], ["O", 0.3532, 0.1856, 0.5966], ["O", 0.3656, 0.4282, 0.9204], ["O", 0.8868, 0.3718, 0.8603], ["O", 0.9461, 0.8239, 0.9183], ["O", 0.21, 0.7233, 0.8958], ["O", 0.4426, 0.0264, 0.8991], ["Al", 0.471, 0.2173, 0.8103], ["O", 0.2466, 0.4723, 0.6958], ["O", 0.9953, 0.0076, 0.5971], ["O", 0.9716, 0.4859, 0.6003], ["O", 0.1819, 0.1519, 0.8962], ["Sr", 0.9416, 0.9155, 0.765], ["O", 0.0173, 0.8968, 0.7187], ["Al", 0.2718, 0.3397, 0.8906], ["Sr", 0.1613, 0.5326, 0.9292], ["Sr", 0.6543, 0.9924, 0.634], ["Sr", 0.4377, 0.6652, 0.7859], ["O", 0.4936, 0.9929, 0.5979], ["O", 0.5343, 0.1766, 0.7806], ["Sr", 0.5003, 0.5055, 0.7036], ["Sr", 0.0235, 0.3533, 0.6657], ["O", 0.8473, 0.3387, 0.7384], ["O", 0.4941, 0.8936, 0.8047], ["O", 0.6712, 0.4188, 0.6959], ["Al", 0.8346, 0.356, 0.9522], ["O", 0.1387, 0.8298, 0.9649], ["Sr", 0.0741, 0.3498, 0.7898], ["O", 0.4941, 0.9832, 0.9649], ["O", 0.5087, 0.3944, 0.7488], ["O", 0.3555, 0.2853, 0.8006], ["O", 0.1282, 0.3788, 0.8855], ["O", 0.6985, 0.037, 0.7284], ["O", 0.1846, 0.8404, 0.598], ["O", 0.3275, 0.9848, 0.7114], ["O", 0.9474, 0.6829, 0.7756], ["O", 0.8447, 0.0961, 0.8821], ["Al", 0.3365, 0.2776, 0.7639], ["O", 0.5438, 0.525, 0.5984], ["Al", 0.9731, 0.8161, 0.953], ["Sr", 0.3392, 0.7517, 0.6965], ["O", 0.84, 0.1947, 0.9641], ["Al", 0.001, 0.6065, 0.8028], ["Al", 0.7668, 0.3377, 0.833], ["O", 0.3442, 0.6797, 0.966], ["Al", 0.9702, 0.2592, 0.8648], ["O", 0.0336, 0.2295, 0.8337], ["Al", 0.5543, 0.3941, 0.6193], ["Al", 0.8119, 0.3318, 0.6122], ["Al", 0.7194, 0.6937, 0.6176], ["Al", 0.2509, 0.2229, 0.6203], ["O", 0.9939, 0.4973, 0.9677], ["O", 0.6767, 0.3398, 0.9665], ["O", 0.2344, 0.3585, 0.7517], ["Sr", 0.9631, 0.0953, 0.9248], ["O", 0.9217, 0.1348, 0.7652], ["Sr", 0.3505, 0.0992, 0.667], ["O", 0.8938, 0.1001, 0.6503], ["Sr", 0.1932, 0.6083, 0.8505], ["Sr", 0.9123, 0.577, 0.7244], ["Sr", 0.7066, 0.1, 0.7877], ["Al", 0.338, 0.8432, 0.6132], ["Al", 0.3395, 0.3552, 0.9531], ["O", 0.9561, 0.5612, 0.6732], ["O", 0.8663, 0.399, 0.9181], ["Al", 0.8717, 0.1899, 0.7349], ["O", 0.6136, 0.3727, 0.8318], ["O", 0.3666, 0.0525, 0.8287], ["Sr", 0.6853, 0.1947, 0.8924], ["O", 0.6592, 0.3368, 0.5975], ["O", 0.6989, 0.5318, 0.6401], ["O", 0.18, 0.3171, 0.6015], ["O", 0.8636, 0.4116, 0.8026], ["O", 0.7636, 0.3057, 0.6468], ["Al", 0.2004, 0.0342, 0.7224], ["Sr", 0.6351, 0.6326, 0.9281], ["Al", 0.7688, 0.4542, 0.6658], ["O", 0.5032, 0.8018, 0.9159], ["O", 0.0064, 0.6681, 0.8366], ["O", 0.672, 0.8184, 0.5998], ["Al", 0.9616, 0.0078, 0.6319]]}, "structure_after_r2scan": {"lattice_angstrom": [[9.228, 5.328, 0.0], [-9.228, 5.328, 0.0], [0.0, 0.0, 48.532]], "sites_fractional": [["Si", 0.9982, 0.4979, 0.5658], ["Si", 0.1691, 0.8349, 0.5645], ["Si", 0.9997, 0.0003, 0.5645], ["Si", 0.1704, 0.3294, 0.5677], ["Si", 0.334, 0.6673, 0.5661], ["Si", 0.3377, 0.1696, 0.5637], ["Si", 0.5078, 0.5057, 0.5644], ["Si", 0.6681, 0.8298, 0.5658], ["Si", 0.5012, 0.9995, 0.564], ["Si", 0.6643, 0.3333, 0.5622], ["Si", 0.8379, 0.6679, 0.5627], ["Si", 0.8324, 0.1659, 0.5645], ["C", 0.1654, 0.6647, 0.5526], ["C", 0.3354, 0.0014, 0.5515], ["C", 0.1684, 0.1662, 0.552], ["C", 0.3354, 0.5, 0.554], ["C", 0.5021, 0.8321, 0.5522], ["C", 0.5013, 0.3367, 0.5507], ["C", 0.6706, 0.6686, 0.5508], ["C", 0.8318, 0.9993, 0.5523], ["C", 0.6665, 0.1668, 0.5512], ["C", 0.8343, 0.4986, 0.5511], ["C", 0.0039, 0.8356, 0.5514], ["C", 0.0038, 0.3329, 0.5535], ["Si", 0.166, 0.6657, 0.5133], ["Si", 0.3333, 0.0001, 0.5127], ["Si", 0.1668, 0.1667, 0.5131], ["Si", 0.3333, 0.4998, 0.5137], ["Si", 0.5006, 0.8328, 0.5132], ["Si", 0.5001, 0.3342, 0.5122], ["Si", 0.667, 0.6673, 0.5124], ["Si", 0.8324, 0.9996, 0.5131], ["Si", 0.6664, 0.1662, 0.5124], ["Si", 0.8338, 0.4997, 0.5124], ["Si", 0.0012, 0.8341, 0.5127], ["Si", 0.0014, 0.3334, 0.5136], ["C", 0.1667, 0.5, 0.4999], ["C", 0.3333, 0.8333, 0.4999], ["C", 0.1667, 1.0, 0.4999], ["C", 0.3333, 0.3333, 0.4999], ["C", 0.5, 0.6667, 0.4999], ["C", 0.5, 0.1667, 0.4999], ["C", 0.6667, 0.5, 0.4999], ["C", 0.8333, 0.8333, 0.4999], ["C", 0.6667, 1.0, 0.4999], ["C", 0.8333, 0.3333, 0.4999], ["C", 0.0, 0.6667, 0.4999], ["C", 0.0, 0.1667, 0.4999], ["Si", 0.1667, 0.5, 0.4609], ["Si", 0.3333, 0.8333, 0.4609], ["Si", 0.1667, 1.0, 0.4609], ["Si", 0.3333, 0.3333, 0.4609], ["Si", 0.5, 0.6667, 0.4609], ["Si", 0.5, 0.1667, 0.4609], ["Si", 0.6667, 0.5, 0.4609], ["Si", 0.8333, 0.8333, 0.4609], ["Si", 0.6667, 1.0, 0.4609], ["Si", 0.8333, 0.3333, 0.4609], ["Si", 0.0, 0.6667, 0.4609], ["Si", 0.0, 0.1667, 0.4609], ["C", 0.1667, 0.6667, 0.4479], ["C", 0.3333, 0.0, 0.4479], ["C", 0.1667, 0.1667, 0.4479], ["C", 0.3333, 0.5, 0.4479], ["C", 0.5, 0.8333, 0.4479], ["C", 0.5, 0.3333, 0.4479], ["C", 0.6667, 0.6667, 0.4479], ["C", 0.8333, 0.0, 0.4479], ["C", 0.6667, 0.1667, 0.4479], ["C", 0.8333, 0.5, 0.4479], ["C", 0.0, 0.8333, 0.4479], ["C", 0.0, 0.3333, 0.4479], ["Si", 0.1667, 0.6667, 0.409], ["Si", 0.3333, 0.0, 0.409], ["Si", 0.1667, 0.1667, 0.409], ["Si", 0.3333, 0.5, 0.409], ["Si", 0.5, 0.8333, 0.409], ["Si", 0.5, 0.3333, 0.409], ["Si", 0.6667, 0.6667, 0.409], ["Si", 0.8333, 0.0, 0.409], ["Si", 0.6667, 0.1667, 0.409], ["Si", 0.8333, 0.5, 0.409], ["Si", 0.0, 0.8333, 0.409], ["Si", 0.0, 0.3333, 0.409], ["C", 1.0, 0.5, 0.3962], ["C", 0.1667, 0.8333, 0.3962], ["C", 0.0, 0.0, 0.3962], ["C", 0.1667, 0.3333, 0.3962], ["C", 0.3333, 0.6667, 0.3962], ["C", 0.3333, 0.1667, 0.3962], ["C", 0.5, 0.5, 0.3962], ["C", 0.6667, 0.8333, 0.3962], ["C", 0.5, 1.0, 0.3962], ["C", 0.6667, 0.3333, 0.3962], ["C", 0.8333, 0.6667, 0.3962], ["C", 0.8333, 0.1667, 0.3962], ["Si", 1.0, 0.5, 0.3571], ["Si", 0.1667, 0.8333, 0.3571], ["Si", 0.0, 0.0, 0.3571], ["Si", 0.1667, 0.3333, 0.3571], ["Si", 0.3333, 0.6667, 0.3571], ["Si", 0.3333, 0.1667, 0.3571], ["Si", 0.5, 0.5, 0.3571], ["Si", 0.6667, 0.8333, 0.3571], ["Si", 0.5, 1.0, 0.3571], ["Si", 0.6667, 0.3333, 0.3571], ["Si", 0.8333, 0.6667, 0.3571], ["Si", 0.8333, 0.1667, 0.3571], ["C", 0.1667, 0.6667, 0.3441], ["C", 0.3333, 0.0, 0.3441], ["C", 0.1667, 0.1667, 0.3441], ["C", 0.3333, 0.5, 0.3441], ["C", 0.5, 0.8333, 0.3441], ["C", 0.5, 0.3333, 0.3441], ["C", 0.6667, 0.6667, 0.3441], ["C", 0.8333, 0.0, 0.3441], ["C", 0.6667, 0.1667, 0.3441], ["C", 0.8333, 0.5, 0.3441], ["C", 0.0, 0.8333, 0.3441], ["C", 0.0, 0.3333, 0.3441], ["H", 0.1667, 0.6667, 0.3221], ["H", 0.3333, 0.0, 0.3221], ["H", 0.1667, 0.1667, 0.3221], ["H", 0.3333, 0.5, 0.3221], ["H", 0.5, 0.8333, 0.3221], ["H", 0.5, 0.3333, 0.3221], ["H", 0.6667, 0.6667, 0.3221], ["H", 0.8333, 0.0, 0.3221], ["H", 0.6667, 0.1667, 0.3221], ["H", 0.8333, 0.5, 0.3221], ["H", 0.0, 0.8333, 0.3221], ["H", 0.0, 0.3333, 0.3221], ["Si", 0.9985, 0.5002, 0.0008], ["Si", 0.1614, 0.8307, 0.9992], ["Si", 0.9983, 0.9969, 0.0002], ["Si", 0.1635, 0.3325, 0.0002], ["Si", 0.3322, 0.6659, 0.0002], ["Si", 0.3322, 0.1694, 0.9994], ["Si", 0.4998, 0.5007, 0.0018], ["Si", 0.6648, 0.8319, 0.9996], ["Si", 0.4977, 0.9977, 0.9986], ["Si", 0.6642, 0.3323, 0.9999], ["Si", 0.8276, 0.6617, 0.0015], ["Si", 0.8319, 0.1684, 0.9983], ["C", 0.166, 0.6672, 0.0125], ["C", 0.3308, 0.9999, 0.011], ["C", 0.1643, 0.1655, 0.0126], ["C", 0.3306, 0.499, 0.0133], ["C", 0.499, 0.833, 0.013], ["C", 0.4988, 0.3324, 0.0133], ["C", 0.6648, 0.6672, 0.0136], ["C", 0.8322, 0.0008, 0.0115], ["C", 0.6639, 0.1642, 0.0121], ["C", 0.831, 0.498, 0.0137], ["C", 0.9969, 0.8305, 0.0135], ["C", 0.9982, 0.3323, 0.0128], ["Si", 0.1665, 0.6669, 0.0517], ["Si", 0.3329, 0.0001, 0.0511], ["Si", 0.1662, 0.1664, 0.0517], ["Si", 0.3325, 0.4999, 0.052], ["Si", 0.5, 0.8334, 0.0517], ["Si", 0.4999, 0.3327, 0.052], ["Si", 0.6663, 0.667, 0.0522], ["Si", 0.8329, 0.0005, 0.0513], ["Si", 0.6661, 0.1658, 0.0513], ["Si", 0.8328, 0.4995, 0.0521], ["Si", 0.9997, 0.8327, 0.052], ["Si", 0.9995, 0.3327, 0.0517], ["C", 0.1667, 0.5, 0.0647], ["C", 0.3333, 0.8333, 0.0647], ["C", 0.1667, 1.0, 0.0647], ["C", 0.3333, 0.3333, 0.0647], ["C", 0.5, 0.6667, 0.0647], ["C", 0.5, 0.1667, 0.0647], ["C", 0.6667, 0.5, 0.0647], ["C", 0.8333, 0.8333, 0.0647], ["C", 0.6667, 1.0, 0.0647], ["C", 0.8333, 0.3333, 0.0647], ["C", 0.0, 0.6667, 0.0647], ["C", 0.0, 0.1667, 0.0647], ["Si", 0.1667, 0.5, 0.1038], ["Si", 0.3333, 0.8333, 0.1038], ["Si", 0.1667, 1.0, 0.1038], ["Si", 0.3333, 0.3333, 0.1038], ["Si", 0.5, 0.6667, 0.1038], ["Si", 0.5, 0.1667, 0.1038], ["Si", 0.6667, 0.5, 0.1038], ["Si", 0.8333, 0.8333, 0.1038], ["Si", 0.6667, 1.0, 0.1038], ["Si", 0.8333, 0.3333, 0.1038], ["Si", 0.0, 0.6667, 0.1038], ["Si", 0.0, 0.1667, 0.1038], ["C", 0.1667, 0.6667, 0.1168], ["C", 0.3333, 0.0, 0.1168], ["C", 0.1667, 0.1667, 0.1168], ["C", 0.3333, 0.5, 0.1168], ["C", 0.5, 0.8333, 0.1168], ["C", 0.5, 0.3333, 0.1168], ["C", 0.6667, 0.6667, 0.1168], ["C", 0.8333, 0.0, 0.1168], ["C", 0.6667, 0.1667, 0.1168], ["C", 0.8333, 0.5, 0.1168], ["C", 0.0, 0.8333, 0.1168], ["C", 0.0, 0.3333, 0.1168], ["Si", 0.1667, 0.6667, 0.1557], ["Si", 0.3333, 0.0, 0.1557], ["Si", 0.1667, 0.1667, 0.1557], ["Si", 0.3333, 0.5, 0.1557], ["Si", 0.5, 0.8333, 0.1557], ["Si", 0.5, 0.3333, 0.1557], ["Si", 0.6667, 0.6667, 0.1557], ["Si", 0.8333, 0.0, 0.1557], ["Si", 0.6667, 0.1667, 0.1557], ["Si", 0.8333, 0.5, 0.1557], ["Si", 0.0, 0.8333, 0.1557], ["Si", 0.0, 0.3333, 0.1557], ["C", 1.0, 0.5, 0.1685], ["C", 0.1667, 0.8333, 0.1685], ["C", 0.0, 0.0, 0.1685], ["C", 0.1667, 0.3333, 0.1685], ["C", 0.3333, 0.6667, 0.1685], ["C", 0.3333, 0.1667, 0.1685], ["C", 0.5, 0.5, 0.1685], ["C", 0.6667, 0.8333, 0.1685], ["C", 0.5, 1.0, 0.1685], ["C", 0.6667, 0.3333, 0.1685], ["C", 0.8333, 0.6667, 0.1685], ["C", 0.8333, 0.1667, 0.1685], ["Si", 1.0, 0.5, 0.2075], ["Si", 0.1667, 0.8333, 0.2075], ["Si", 0.0, 0.0, 0.2075], ["Si", 0.1667, 0.3333, 0.2075], ["Si", 0.3333, 0.6667, 0.2075], ["Si", 0.3333, 0.1667, 0.2075], ["Si", 0.5, 0.5, 0.2075], ["Si", 0.6667, 0.8333, 0.2075], ["Si", 0.5, 1.0, 0.2075], ["Si", 0.6667, 0.3333, 0.2075], ["Si", 0.8333, 0.6667, 0.2075], ["Si", 0.8333, 0.1667, 0.2075], ["C", 0.1667, 0.6667, 0.2205], ["C", 0.3333, 0.0, 0.2205], ["C", 0.1667, 0.1667, 0.2205], ["C", 0.3333, 0.5, 0.2205], ["C", 0.5, 0.8333, 0.2205], ["C", 0.5, 0.3333, 0.2205], ["C", 0.6667, 0.6667, 0.2205], ["C", 0.8333, 0.0, 0.2205], ["C", 0.6667, 0.1667, 0.2205], ["C", 0.8333, 0.5, 0.2205], ["C", 0.0, 0.8333, 0.2205], ["C", 0.0, 0.3333, 0.2205], ["H", 0.1667, 0.6667, 0.2426], ["H", 0.3333, 0.0, 0.2426], ["H", 0.1667, 0.1667, 0.2426], ["H", 0.3333, 0.5, 0.2426], ["H", 0.5, 0.8333, 0.2426], ["H", 0.5, 0.3333, 0.2426], ["H", 0.6667, 0.6667, 0.2426], ["H", 0.8333, 0.0, 0.2426], ["H", 0.6667, 0.1667, 0.2426], ["H", 0.8333, 0.5, 0.2426], ["H", 0.0, 0.8333, 0.2426], ["H", 0.0, 0.3333, 0.2426], ["Al", 0.5964, 0.8081, 0.7353], ["Sr", 0.5768, 0.1879, 0.7305], ["O", 0.4462, 0.8179, 0.86], ["O", 0.2315, 0.0543, 0.758], ["O", 0.3333, 0.6839, 0.5994], ["O", 0.9973, 0.9779, 0.9665], ["O", 0.3831, 0.3583, 0.862], ["O", 0.4044, 0.3136, 0.643], ["O", 0.1761, 0.3356, 0.9659], ["O", 0.4192, 0.76, 0.7455], ["O", 0.3338, 0.1918, 0.9653], ["Al", 0.4978, 0.8267, 0.9518], ["O", 0.9902, 0.1671, 0.7099], ["Sr", 0.6752, 0.518, 0.7853], ["O", 0.36, 0.8637, 0.6484], ["O", 0.6515, 0.8255, 0.9655], ["Sr", 0.9217, 0.6092, 0.8856], ["O", 0.815, 0.174, 0.5982], ["O", 0.1415, 0.069, 0.6426], ["O", 0.4943, 0.4947, 0.9683], ["O", 0.6518, 0.1135, 0.8359], ["O", 0.8232, 0.6646, 0.9677], ["Al", 0.1761, 0.2815, 0.7174], ["O", 0.2587, 0.1781, 0.7063], ["O", 0.5804, 0.6, 0.8243], ["Sr", 0.277, 0.0117, 0.9284], ["O", 0.1692, 0.5835, 0.7984], ["Al", 0.3907, 0.8304, 0.8938], ["Sr", 0.8499, 0.9096, 0.6914], ["O", 0.6744, 0.5833, 0.8773], ["Sr", 0.3075, 0.8678, 0.7744], ["Sr", 0.0069, 0.7024, 0.6338], ["Al", 0.5607, 0.4733, 0.85], ["O", 0.8432, 0.6714, 0.596], ["O", 0.842, 0.8075, 0.6423], ["Sr", 0.6745, 0.8082, 0.8599], ["O", 0.5856, 0.736, 0.7017], ["O", 0.6755, 0.7476, 0.7607], ["Al", 0.4771, 0.9515, 0.8348], ["Sr", 0.2029, 0.1107, 0.8464], ["O", 0.3618, 0.197, 0.5973], ["O", 0.3649, 0.4221, 0.9203], ["O", 0.8864, 0.3418, 0.8593], ["O", 0.939, 0.812, 0.9185], ["O", 0.2045, 0.7019, 0.896], ["O", 0.4378, 0.0094, 0.8977], ["Al", 0.4721, 0.1907, 0.8098], ["O", 0.2329, 0.4393, 0.6971], ["O", 0.9943, 0.0033, 0.5974], ["O", 0.9691, 0.4818, 0.6], ["O", 0.1882, 0.1378, 0.8985], ["Sr", 0.9459, 0.8909, 0.7657], ["O", 0.0174, 0.8666, 0.7193], ["Al", 0.2736, 0.3237, 0.8912], ["Sr", 0.1602, 0.5169, 0.93], ["Sr", 0.6539, 0.9908, 0.6332], ["Sr", 0.4277, 0.6302, 0.7873], ["O", 0.4917, 0.9896, 0.5978], ["O", 0.533, 0.143, 0.7805], ["Sr", 0.4861, 0.4659, 0.7006], ["Sr", 0.9988, 0.3221, 0.6711], ["O", 0.849, 0.3081, 0.7336], ["O", 0.4836, 0.8578, 0.8058], ["O", 0.656, 0.3803, 0.6945], ["Al", 0.8318, 0.3489, 0.9521], ["O", 0.1386, 0.8248, 0.9652], ["Sr", 0.0742, 0.3162, 0.7913], ["O", 0.4904, 0.978, 0.9647], ["O", 0.5091, 0.3668, 0.7486], ["O", 0.3594, 0.2617, 0.8003], ["O", 0.126, 0.3551, 0.8847], ["O", 0.6943, 0.0006, 0.73], ["O", 0.1847, 0.8374, 0.5985], ["O", 0.3287, 0.9584, 0.7108], ["O", 0.9459, 0.6528, 0.7753], ["O", 0.8409, 0.0709, 0.8824], ["Al", 0.3375, 0.2495, 0.7637], ["O", 0.5423, 0.5185, 0.5985], ["Al", 0.9736, 0.8102, 0.953], ["Sr", 0.3434, 0.7294, 0.6965], ["O", 0.8381, 0.1896, 0.9642], ["Al", 0.9963, 0.5732, 0.8025], ["Al", 0.7649, 0.3073, 0.8323], ["O", 0.3417, 0.6748, 0.9662], ["Al", 0.9683, 0.2298, 0.8644], ["O", 0.0299, 0.1877, 0.8344], ["Al", 0.5421, 0.3771, 0.6181], ["Al", 0.8114, 0.3247, 0.6117], ["Al", 0.7152, 0.6803, 0.6172], ["Al", 0.2475, 0.2203, 0.6212], ["O", 0.9907, 0.492, 0.9673], ["O", 0.6756, 0.3358, 0.9664], ["O", 0.2302, 0.3255, 0.7524], ["Sr", 0.9637, 0.079, 0.9245], ["O", 0.9178, 0.1073, 0.7664], ["Sr", 0.349, 0.0842, 0.6667], ["O", 0.8853, 0.0768, 0.6518], ["Sr", 0.1851, 0.582, 0.8514], ["Sr", 0.9035, 0.549, 0.7243], ["Sr", 0.6969, 0.0556, 0.7878], ["Al", 0.3387, 0.8384, 0.6131], ["Al", 0.34, 0.3524, 0.9533], ["O", 0.9434, 0.5399, 0.6734], ["O", 0.861, 0.3856, 0.9176], ["Al", 0.8679, 0.1551, 0.7352], ["O", 0.6143, 0.3468, 0.8316], ["O", 0.3636, 0.0259, 0.8282], ["Sr", 0.6855, 0.1732, 0.8925], ["O", 0.6588, 0.3304, 0.597], ["O", 0.6927, 0.5132, 0.6395], ["O", 0.1801, 0.3143, 0.6014], ["O", 0.8632, 0.3784, 0.802], ["O", 0.7588, 0.2869, 0.6459], ["Al", 0.2009, 0.005, 0.7225], ["Sr", 0.6398, 0.63, 0.929], ["Al", 0.7576, 0.4316, 0.6649], ["O", 0.4995, 0.7914, 0.9166], ["O", 0.9982, 0.6364, 0.8362], ["O", 0.6715, 0.8114, 0.6], ["Al", 0.9593, 0.993, 0.6322]]}, "definitions": "The barrier for holes is the channel's valence edge less the insulator's, and that for electrons is the insulator's conduction edge less the channel's. By our own rule, the glass's valence edge passes over one filled level for every 20 anions, which in oxides usually puts it 0.2 to 0.7 eV under the highest, and with nitrogen can put it further. Its conduction edge passes over up to as many empty levels that are spread over fewer than ten atoms.", "run_times": ["r²SCAN and HSE06 on the channel's crystal (8 atoms): 8 s on 16 vCPUs (Intel Xeon).", "melt, quench and vibrations of the glass with PET-MAD, 6 runs (108 atoms): 1,453 to 2,055 s each on 4 vCPUs (AMD EPYC).", "r²SCAN relaxation of the glass in the DFT code, 6 runs (108 atoms): 130 to 742 s each on 16 vCPUs (AMD EPYC).", "levels of the glass in the DFT code, once with HSE06 and twice with dielectric-dependent PBE0, 6 runs (108 atoms): 203 to 327 s each on 16 vCPUs (AMD EPYC).", "melt and quench of the insulator on the channel with PET-MAD, 10 runs (288 atoms): 897 to 3,015 s each on 16 vCPUs (AMD EPYC, Intel Xeon).", "r²SCAN relaxation of the stack in the DFT code, 10 runs (384 atoms): 194 to 441 s each on 16 vCPUs (AMD EPYC, Intel Xeon)."]}